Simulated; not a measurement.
{"formula": "MgTiO3", "space_group": "P-1", "property": "relaxed structure and formation energy", "method": {"name": "r²SCAN", "program": "dft", "known_error": "On oxides and halides in our tests, it missed measured formation enthalpies by 0.07 eV per atom and volumes by 1% on average. Its competing phases and elements may have used one too. Put on one zero, their energies agreed within 0.13 meV per atom in nine of ten, but about one magnetic run in fifty ended in another state."}, "notes": ["A learned potential took the relaxation's first steps, and DFT finished it. No distortion of lower symmetry was looked for, except any that an order of spins or orbitals brings, so the crystal may be unstable against one.", "The hull is built from a list of measured and predicted phases of these elements, in the same method. Most of those were relaxed by a learned potential and then loosely by DFT, which in a few left the potential's cell as it was.", "In our tests the cohesive energies of 22 transition metals missed by 0.4 eV per atom on average, and a compound carries its elements' errors in proportion.", "A label such as O1 counts that element's sites, in the structure's order.", "The formation energy is relative to hcp Mg, ω-Ti (lower in r²SCAN than its usual form) and O₂ molecules.", "In a wide-gap oxide of Ti, V, Nb, Ta, Mo or W, the gap in r²SCAN is typically 0 to 15% below the measured edge of absorption, by our tests."], "structure": {"cell": {"a": 5.421, "b": 5.466, "c": 5.714, "alpha": 64.89, "beta": 70.92, "gamma": 71.89}, "sites": [["Mg", "2i", 0.0772, 0.451, 0.2457], ["Ti", "2i", 0.4127, 0.7496, 0.5756], ["O", "2i", 0.1643, 0.6852, 0.8716], ["O", "2i", 0.267, 0.5415, 0.4539], ["O", "2i", 0.3466, 0.1049, 0.3417]], "relaxed_in": "r²SCAN", "before_relaxation": {"source": "a calculated one from the Alexandria database", "space_group": "P-1", "cell": {"a": 5.479, "b": 5.512, "c": 5.78, "alpha": 65.05, "beta": 70.84, "gamma": 72.3}, "sites": [["Mg", "2i", 0.0784, 0.4489, 0.2464], ["Ti", "2i", 0.4132, 0.7489, 0.5757], ["O", "2i", 0.1662, 0.6833, 0.8726], ["O", "2i", 0.2675, 0.5407, 0.4543], ["O", "2i", 0.3449, 0.1035, 0.3448]]}}, "values": {"formation_energy_eV_per_atom": -3.107, "energy_above_hull_meV_per_atom": 134, "cohesive_energy_eV_per_atom": 6.09, "band_gap_eV": 3.97, "gap_is_direct": false, "least_direct_gap_eV": 4.03, "density_g_per_cm3": 2.81, "volume_Å3_per_atom": 14.19, "magnetic_order": "none", "dimensions_of_bonding": 3, "is_polar": false, "nearest_neighbours_Å": {"Ti–O": 1.76, "Mg–O": 1.96}, "neighbours": {"Mg": "5 O at 1.96 to 2.09 Å [distorted MgO₅ trigonal bipyramid]", "Ti": "5 O at 1.76 to 2.00 Å", "O1": "1 Ti at 1.76 Å and 2 Mg at 1.96 and 2.08 Å", "O2": "2 Ti at 1.97 and 2.00 Å and 2 Mg at 2.08 and 2.09 Å", "O3": "2 Ti at 1.83 and 1.98 Å and 1 Mg at 1.98 Å"}, "shortest_distances_of_other_pairs_Å": {"Ti–Ti": 2.86, "Mg–Ti": 2.9, "Mg–Mg": 2.97}, "lowest_mixture_of_other_formulas": [{"formula": "MgTi2O5", "space_group": "Cmcm", "share_of_atoms": 0.533, "formation_energy_eV_per_atom": -3.275, "structure_is_from": "the Materials Project"}, {"formula": "Mg2TiO4", "space_group": "P4_122", "share_of_atoms": 0.467, "formation_energy_eV_per_atom": -3.159, "structure_is_from": "the Materials Project"}], "energy_above_that_mixture_meV_per_atom": 114}, "measured": ["Measured on MgTiO3 (geikielite, R-3): band gap 3.7 eV.", "Measured on MgTiO3 (R-3): band gap 3.7 eV (298 K).", "Measured on MgTiO3 (R-3): density 4 g/cm³.", "Measured on MgTiO3 (geikielite, ilmenite type, R-3): density 3.896 g/cm³ (299 K, X-ray diffraction).", "Measured on MgTiO3 (hexagonal, R-3): density 4 g/cm³ (approximate).", "Measured on MgTiO3 (R-3): formation enthalpy -1576.2 kJ/mol, or -3.2672 eV/atom.", "Measured on MgTiO3 (R-3): formation enthalpy -3.26 eV/atom (298 K, Kubaschewski's thermochemical tables).", "Measured on MgTiO3 (R-3): formation enthalpy -1572.6 kJ/mol (298.15 K, solution calorimetry).", "Measured on MgTiO3 (R-3): volume 10.25 Å³/atom (diffraction)."], "notes_on_the_results": {"notes": ["Through its 5 O, Mg shares edges with 2 Mg and 2 Ti, and corners with 4 Ti. Through its 5 O, Ti shares edges with 2 Mg and 2 Ti, and corners with 4 Mg.", "The crystal lies 134 meV per atom above another structure of this formula, a measured one (COD 9003758) in space group R-3. That structure has a formation energy of −3.241 eV per atom and 10.2 Å³ per atom, and is listed with 10 atoms in its primitive cell. On its own mesh of k-points, that structure's gap is 4.1 eV in r²SCAN.", "No moments survive from a start with parallel spins.", "The band gap is indirect, from Γ to a point near k = (0.22, 0.19, 0.24). The least direct gap lies at Γ. Here k is in the reciprocal axes of the conventional cell."]}, "run_times": {"relaxation_and_ground_state": ["The learned potential PET-MAD, first guess at the structure, which DFT may not use (10 atoms): 15 s on 4 vCPUs (AMD EPYC).", "r²SCAN single point (10 atoms, 80 k-points, spin-polarised): 14 s on 4 vCPUs (AMD EPYC).", "r²SCAN single point (10 atoms, 252 k-points): 7 s on 16 vCPUs (AMD EPYC).", "r²SCAN relaxation (10 atoms, 80 k-points, 5 steps): 8 s on 16 vCPUs (AMD EPYC).", "r²SCAN single point with band energies (10 atoms, 80 k-points, bands at 246 k-points): 12 s on 16 vCPUs (AMD EPYC).", "r²SCAN single point with band energies, 2 runs (10 atoms, 80 k-points): 9 s (bands at 22 k-points) and 9 s (bands at 15 k-points) on 4 vCPUs (AMD EPYC).", "Together these used 10 vCPU-minutes."]}}